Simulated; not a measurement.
{"formula": "RbMnBr3", "space_group": "P6_3cm", "property": "lattice thermal conductivity", "of": {"temperature_K": 600}, "method": {"name": "the phonons' Boltzmann equation with three-phonon, four-phonon and isotope scattering but none by spins, and wave-like tunnelling between branches, on forces from r²SCAN+U+rVV10", "program": "The DFT code, phono3py 4.13 and FourPhonon 1.3, with our own scripts for the force constants", "known_error": "In our tests near 300 K, some in PBEsol, crystals that were too anharmonic for this method or had imaginary modes came out at 0.3 to 4 times the measured value."}, "notes": ["The crystal is taken as perfectly ordered, and any mixing of its elements on one kind of site, as in a solid solution, would usually lower the conductivity, and greatly if their masses differ widely.", "An element's sites are numbered in the order in which the structure lists them.", "Wavevectors q are in the reciprocal axes of the conventional cell.", "The remaining notes are on the crystal's structure and ground state.", "In our tests on five chlorides and bromides, the gap in r²SCAN with a U was up to 1.5 eV too narrow.", "r²SCAN+U+rVV10 can choose the wrong magnetic order, or give one to a crystal that really has none."], "caution": "Some of these results are doubtful; see the notes after them.", "values": {"conductivity_W_per_m_K": null}, "structure": {"cell": {"a": 12.806, "c": 6.483}, "sites": [["Rb", "6c", 0.3354, 0, 0], ["Mn", "2a", 0, 0, 0.1787], ["Mn", "4b", "1/3", "2/3", 0.2949], ["Br", "6c", 0.1668, 0, 0.4264], ["Br", "12d", 0.1673, 0.499, 0.5464]], "relaxed_in": "r²SCAN+U+rVV10 (U = 1.7 eV on Mn)", "starting_structure": "a calculated one from the Open Quantum Materials Database"}, "ground_state": {"method": "r²SCAN+U+rVV10", "program": "dft", "energy_above_hull_meV_per_atom": 0, "magnetic_order": "antiferromagnetic"}, "notes_on_the_results": {"notes": ["The conductivity isn't settled, since in displacements as large as thermal motion's at 600 K the cubic forces are 37.8% of the harmonic ones, and we trust force constants of the lattice at rest only up to 30%. The fitted force constants give no imaginary phonon.", "Its phonons' widths are on average 28.2% of their frequencies, counting none as over 100%, where we trust this perturbation theory only up to 8%. Without four-phonon scattering, whose calculated rates are unsure once they are so high, the mean width would be 16.3%. The solution itself came to 0.30 W/(m K), as a mean over directions. That and the figures below may be far off, and count as no values. In our tests, crystals that were too anharmonic mostly came out at 0.4 to 0.9 times their measured conductivities, but CuI at 4 times. The force constants were fitted to the forces in 48 randomly displaced supercells, with Born charges found by perturbation theory with PBEsol+U, on the crystal as relaxed in that, with a U of 3.9 eV on Mn.", "By direction, the solution came to 0.19 W/(m K) in the plane of a and b, and 0.51 along c.", "The forces are those of the antiferromagnetic state that was calculated, at 0 K. Its spins then have less symmetry than the crystal, so the fit averages the force constants over their domains, and misses the harmonic forces by 0.5%. Heat that the spins carry is left out, and so is their scattering of phonons. That scattering would lower the lattice's part, above all where the spins are disordered. In our test at 300 K, MnF₂, MnO and MnTe, and NiO and Fe₂O₃ with a U, came out at 0.7 to 1.4 times their measured conductivities, but Cr₂O₃ at 3.4 times.", "The heat capacity is 1.34 MJ/(m³ K). In displacements as large as classical thermal motion's, the cubic forces are 38% of the harmonic ones. The strongest bonds set that figure, which says little of a loosely held atom. Over all the modes, most of which carry little heat, the phonons' widths are on average 28.2% of their frequencies, and would be 16.3% without four-phonon scattering. Four-phonon collisions make 32% of the scattering of those that carry the heat.", "Half of the heat is carried by phonons below 66 cm⁻¹, and nine tenths below 164, in a spectrum that reaches 226. Half is carried by free paths of over 0.79 nm, in modes that hold 3.2% of the heat capacity. Half is carried by phonons that are faster than 1.6 km/s, and half by those that live longer than 0.47 ps. These medians follow whichever modes still carry the heat, so more scattering can raise them. Those figures are of the mean over directions. In the worst one, half of the heat is carried by modes that hold 0.24% of the heat capacity, and the carriers' velocities have a median component that way of 1.2 km/s, and their lifetimes a median of 1.7 ps. In the best, those are 4.4%, 1.5 km/s and 0.39 ps.", "By frequency, in steps of 20 cm⁻¹ from zero, the shares of the heat are 28, 15, 6, 10, 9, 8, 2, 10, 7 and 4%, with 2% above 200. By branch, counted from the lowest at each wavevector, the first 6 carry 8, 10, 12, 6, 1 and 3%, and the other 84 together 60%.", "These are the 8 modes with the largest shares of the heat on this mesh of 225 wavevectors, each with its number of equivalent wavevectors, its frequency, speed and lifetime, and their joint share: branch 4 at q = (1/5, 0, 0), ×6, 17 cm⁻¹, 2.6 km/s, 3.4 ps, 4.0%; branch 2 at q = (1/5, 0, 1/9), ×12, 14 cm⁻¹, 1.6 km/s, 4.2 ps, 3.3%; branch 3 at q = (1/5, 0, 0), ×6, 10 cm⁻¹, 1.6 km/s, 6.8 ps, 3.0%; branch 3 at q = (1/5, 0, 1/9), ×12, 20 cm⁻¹, 2.2 km/s, 1.8 ps, 2.7%; branch 3 at q = (0, 0, 1/9), ×2, 16 cm⁻¹, 2.7 km/s, 5.5 ps, 2.5%; branch 1 at q = (1/5, 0, 1/9), ×12, 11 cm⁻¹, 1.4 km/s, 3.4 ps, 2.1%; branch 2 at q = (1/5, 1/5, 1/9), ×12, 17 cm⁻¹, 2.0 km/s, 1.8 ps, 1.8%; branch 1 at q = (2/5, 0, 1/9), ×12, 18 cm⁻¹, 2.0 km/s, 1.4 ps, 1.4%. The modes nearest Γ also stand for the longer waves that the mesh misses, so their shares, and those of the lowest frequencies, depend on the mesh. The four-phonon rates are sampled at random, so the lifetime and share of a mode that is scattered mostly that way can be far off.", "It would be 23% higher without four-phonon scattering, the same with one isotope of each element, and the same by relaxation times. Tunnelling between modes gives 59% of it, or 0.17 W/(m K), which is left out of the shares of the heat above. Our own correction for the longest sound waves, which phono3py's mesh samples poorly, gives 3% of the conductivity. In grains of 100 nm, whose walls scatter every phonon, it is 0.29 W/(m K), or 97% as much. That includes 0.17 W/(m K) of tunnelling, which was calculated again with the walls' scattering added to the modes' widths. Of the heat in those grains, tunnelling aside, half is carried below 70 cm⁻¹ and nine tenths below 165, and the lowest three branches carry 29%. With tunnelling, the conductivity within such a grain is 0.19 W/(m K) along a, 0.19 along b and 0.50 along c. Tunnelling isn't calculated again for the mean values without four-phonon scattering and with one isotope of each element, but is held at 0.17 W/(m K).", "By the fitted force constants, the lowest optical mode at Γ is 8 cm⁻¹, moving the atoms mostly along c, with 81% of its kinetic energy on Br (81% on Br2) and 18% on Mn (18% on Mn2); and the lowest mode of the waves that double the cell, at M, is 9 cm⁻¹, moving the atoms mostly along c, with 74% of its kinetic energy on Br (67% on Br2) and 17% on Mn (15% on Mn2). Under 40 cm⁻¹ the fit can be off by tens of cm⁻¹, and can hide a weak instability. A mode can be low because its atoms are heavy, so these shares needn't show which atom is held most loosely.", "At 600 K its phonons are strongly damped. Heat then also shifts their frequencies, which is left out, and can change the value by a third or more.", "In its harmonic spectrum, by frozen waves, a mode at Γ or on the zone's boundary is too soft, beside the calculation's noise, to be sure of its frequency or that it's real."]}, "run_times": {"this_property": ["Drawing of randomly displaced supercells: 2 s on 4 vCPUs (Intel Xeon).", "r²SCAN+U+rVV10 single point, 52 runs (spin-polarised): from 13 s (90 atoms, 1 k-point) to 2.0 min (150 atoms, 1 k-point) on 16 vCPUs, summing to 34 min.", "PBEsol+U single point (30 atoms, 16 k-points, spin-polarised): 35 s on 4 vCPUs (AMD EPYC).", "PBEsol+U single point (30 atoms, 45 k-points, spin-polarised): 35 s on 16 vCPUs (AMD EPYC).", "PBEsol+U relaxation (30 atoms, 16 k-points, spin-polarised, 5 steps): 25 s on 16 vCPUs (AMD EPYC).", "PBEsol+U single point with band energies, 2 runs (30 atoms, 45 k-points, spin-polarised): 42 s (bands at 13 k-points) and 96 s (bands at 33 k-points) on 16 vCPUs (AMD EPYC).", "PBEsol+U DFPT permittivity and Born charges with their ground state (30 atoms, 16 k-points, further k-points of its own for the field's response, spin-polarised): 2.2 min on 16 vCPUs (AMD EPYC).", "phono3py and FourPhonon, phonon Boltzmann transport with three-phonon scattering and randomly sampled four-phonon processes, after a fit of force constants to given forces (30 atoms, 225 three-phonon q-points): 4.9 min on 16 vCPUs (AMD EPYC).", "Together these used 12 vCPU-hours."]}}